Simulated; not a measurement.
{"formula": "Ta5CrFe4", "space_group": "P4/mmm", "property": "magnetic moments under pressure", "method": {"name": "r²SCAN, from cells of slightly less and more volume with the shape and atoms relaxed, at 0 K", "program": "dft", "known_error": "In our tests of r²SCAN on three strongly magnetic metals, the net moment's fall with pressure was within 12% of the measured one in two of them, but three times too small in YFe₂, and in 29 crystals whose d ln m/d ln V was 1 or more, another meta-GGA found no magnetic order in half, and typically differed by a factor of two in the rest."}, "notes": ["The values leave out spin–orbit coupling.", "The remaining notes are on the crystal's structure and ground state.", "r²SCAN puts the magnetic metals Cr, Fe and Co too low in energy beside many of their compounds, so one that has been made can seem unstable, most of all where that element is among its competing phases.", "r²SCAN can give a metal moments that are too large, or that the real one lacks, and can choose the wrong order."], "values": {"log_moment_slope_with_log_volume": 2.76, "hydrostatic_bulk_modulus_GPa": 214}, "structure": {"cell": {"a": 3.063, "c": 15.338}, "sites": [["Ta", "1a", 0, 0, 0], ["Ta", "2g", 0, 0, 0.2001], ["Ta", "2g", 0, 0, 0.4002], ["Cr", "1d", 0.5, 0.5, 0.5], ["Fe", "2h", 0.5, 0.5, 0.1004], ["Fe", "2h", 0.5, 0.5, 0.299]], "relaxed_in": "r²SCAN", "starting_structure": "a calculated one from the Alexandria database"}, "ground_state": {"method": "r²SCAN", "program": "dft", "energy_above_hull_meV_per_atom": 49, "magnetic_order": "ferrimagnetic"}, "notes_on_the_results": {"notes": ["With 2% less and more volume (steps of 0.02 in ln V), and the shape and atoms relaxed, in the same magnetic order, the pressure changes by +4.47 and −4.08 GPa, which is a bulk modulus of 214 GPa. Each 1% of volume changes a by 0.32% and c by 0.36%.", "The integral of the spin density's size, which is 0.93 μB per atom, changes by −5.36% when squeezed and by +5.67% when stretched, so d ln m/d ln V is 2.76. The net moment changes by −0.005 and +0.004 μB per formula unit."]}, "run_times": {"this_property": ["r²SCAN relaxation in a fixed cell, 5 runs (10 atoms, 676 k-points, spin-polarised): from 13 s (2 steps) to 35 s (3 steps) on 16 vCPUs, summing to 96 s."]}}